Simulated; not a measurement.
{"formula": "Ag2Au3Al", "space_group": "Cmmm", "property": "Mössbauer parameters", "of": {"nucleus": "197Au"}, "method": {"name": "r²SCAN", "program": "dft", "known_error": "Those of linear gold(I) were 11 to 38% too small, and those of square-planar gold(III) up to 1.9 mm/s off, most of all where the measured one is near zero."}, "notes": ["Spin–orbit coupling is left out, which can move the gradients at and beside Au. In our tests it moved some heavy elements' by next to nothing, and Bi's in Bi₂Se₃ by over half."], "caution": "Some of these results are doubtful; see the notes after them.", "values": {"sites": {"Au1": {"isomer_shift_mm_per_s": null, "quadrupole_splitting_mm_per_s": -0.54, "Vzz_1e21_V_per_m2": -4.72, "asymmetry": 0.74, "Vzz_axis": "along a"}, "Au2": {"isomer_shift_mm_per_s": null, "quadrupole_splitting_mm_per_s": 0.92, "Vzz_1e21_V_per_m2": 8.15, "asymmetry": 0.65, "Vzz_axis": "at 60° to its shortest bond (to Al)"}}}, "structure": {"cell": {"a": 4.337, "b": 13.103, "c": 7.171}, "sites": [["Ag", "2a", 0, 0, 0], ["Ag", "2d", 0, 0, 0.5], ["Ag", "4i", 0, 0.333, 0], ["Au", "4l", 0, 0.5, 0.2553], ["Au", "8n", 0, 0.1753, 0.2779], ["Al", "4j", 0, 0.3439, 0.5]], "relaxed_in": "r²SCAN", "starting_structure": "a calculated one from the Alexandria database"}, "ground_state": {"method": "r²SCAN", "program": "dft", "energy_above_hull_meV_per_atom": 19, "magnetic_order": "none"}, "notes_on_the_results": {"notes": ["The parameters are for atoms at rest. Velocities are for the γ ray of 77.3 keV. The splitting has the sign of eQVzz, for the ground level's tabulated quadrupole moment Q of +547 mb (Stone, IAEA, INDC(NDS)-0833, 2021). A site's number counts its element's sites in the structure's order.", "At Au1 the isomer shift comes out as +1.75 mm/s.", "At Au1, a coarser mesh of k-points changes the quadrupole splitting by 0.07 mm/s.", "At Au2 the isomer shift comes out as +1.81 mm/s.", "At Au2, a coarser mesh of k-points changes the quadrupole splitting by 0.08 mm/s.", "By Löwdin's projections in the DFT code, Au1's d orbitals hold 9.73 electrons, and dxy + dx²−y² − (dxz + dyz)/2 − dz² is −0.04, with z along the axis of Vzz; Au2's d orbitals hold 9.70 electrons, and dxy + dx²−y² − (dxz + dyz)/2 − dz² is 0.00, with z along the axis of Vzz. These counts move charge from anions to cations, so they compare only between sites with like neighbours, and to about 0.03 electron. A positive imbalance makes Vzz more positive, but uneven p orbitals, which aren't counted, often outweigh it.", "The isomer shift is against a source in Pt, from the density at the nucleus by a straight line that is fitted to the measured shifts of 12 sites. It misses those by nearly a fifth of their range, so the shift isn't given as a value.", "The remaining notes are on the crystal's structure and ground state.", "The crystal's relaxation began in space group C2/m with 12 atoms in the primitive cell, and ended within 0.03 Å of the higher symmetry of space group Cmmm."]}, "run_times": {"this_property": ["r²SCAN single point with electric field gradients (12 atoms, 900 k-points): 27 s on 16 vCPUs (Intel Xeon).", "r²SCAN single point with electric field gradients on a coarser k-mesh as a check (12 atoms, 432 k-points): 77 s on 4 vCPUs (Intel Xeon).", "r²SCAN single point (12 atoms, 432 k-points): 10 s on 16 vCPUs (AMD EPYC).", "Together these used 15 vCPU-minutes."]}}